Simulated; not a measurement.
{"formula": "Cr2FeCo9", "space_group": "P4/mmm", "property": "relaxed structure and formation energy", "method": {"name": "r²SCAN", "program": "dft", "known_error": "On magnetic metals in our tests, it missed measured formation enthalpies by 0.08 eV per atom and volumes by 2% on average. Its competing phases and elements may have used any of our builds. Put on one zero, their energies agreed within 0.13 meV per atom in nine of ten, but about one magnetic run in fifty ended in another state."}, "notes": ["A learned potential took the relaxation's first steps, and DFT finished it. No distortion of lower symmetry was looked for, except any that an order of spins or orbitals brings, so the crystal may be unstable against one.", "The hull is built from a list of measured and predicted phases of these elements, in the same method. Most of those were relaxed by a learned potential and then loosely by DFT, which in a few left the potential's cell as it was.", "In our tests the cohesive energies of 22 transition metals missed by 0.4 eV per atom on average, and a compound carries its elements' errors in proportion.", "The states at the Fermi level are averaged over about 0.1 eV.", "A label such as Co1 counts that element's sites, in the structure's order.", "Our list of phases has no other structure of this formula, so none was compared.", "r²SCAN puts the magnetic metals Cr, Fe and Co too low in energy beside many of their compounds, so one that has been made can seem unstable, most of all where that element is among its competing phases. In our tests, the formation energies of CoSb, Co₂P, Zr₂Co, HfCo₂, FeGe, FeSi and Cr₃Si lay about 0.1 to 0.2 eV per atom above measured ones, but those of Pt's alloys with Cr or Fe (CrPt₃, FePt, FePt₃ and Fe₃Pt) lay about as far below.", "r²SCAN can give a metal moments that are too large, or that the real one lacks, and can choose the wrong order."], "structure": {"cell": {"a": 3.537, "c": 10.644}, "sites": [["Cr", "2g", 0, 0, 0.3325], ["Fe", "1a", 0, 0, 0], ["Co", "1c", 0.5, 0.5, 0], ["Co", "2e", 0, 0.5, 0.5], ["Co", "2h", 0.5, 0.5, 0.3332], ["Co", "4i", 0, 0.5, 0.167]], "relaxed_in": "r²SCAN", "before_relaxation": {"source": "a calculated one from the Alexandria database", "space_group": "P4/mmm", "cell": {"a": 3.523, "c": 10.581}, "sites": [["Cr", "2g", 0, 0, 0.3325], ["Fe", "1a", 0, 0, 0], ["Co", "1c", 0.5, 0.5, 0], ["Co", "2e", 0, 0.5, 0.5], ["Co", "2h", 0.5, 0.5, 0.3351], ["Co", "4i", 0, 0.5, 0.1705]]}}, "values": {"formation_energy_eV_per_atom": 0.12, "energy_above_hull_meV_per_atom": 157, "cohesive_energy_eV_per_atom": 4.39, "band_gap_eV": 0.0, "states_at_fermi_level_per_eV_per_atom": 0.84, "unenhanced_sommerfeld_coefficient_mJ_per_K2_per_mol_of_atoms": 1.97, "density_g_per_cm3": 8.61, "volume_Å3_per_atom": 11.09, "magnetic_order": "ferrimagnetic", "kind_of_order_is_decided_in_this_method": true, "net_moment_μB_per_formula_unit": 10.35, "dimensions_of_bonding": 3, "is_polar": false, "nearest_neighbours_Å": {"Co–Co": 2.5, "Cr–Co": 2.5, "Fe–Co": 2.5}, "neighbours": {"Cr": "12 Co (8 at 2.50 and 4 at 2.51 Å) [cuboctahedron]", "Fe": "12 Co (4 at 2.50 and 8 at 2.51 Å) [cuboctahedron]", "Co1": "4 Fe at 2.50 Å and 8 Co at 2.51 Å [cuboctahedron]", "Co2": "8 Co (4 at 2.50 and 4 at 2.51 Å) and 4 Cr at 2.51 Å [cuboctahedron]", "Co3": "4 Cr at 2.50 Å and 8 Co (4 at 2.50 and 4 at 2.51 Å) [cuboctahedron]", "Co4": "2 Cr at 2.50 Å, 8 Co (6 at 2.50 and 2 at 2.51 Å) and 2 Fe at 2.51 Å [cuboctahedron]"}, "shortest_distances_of_other_pairs_Å": {"Cr–Cr": 3.54, "Fe–Fe": 3.54, "Cr–Fe": 3.54}, "lowest_mixture_of_other_formulas": [{"formula": "Co", "share_of_atoms": 0.639}, {"formula": "Fe3Co4", "space_group": "I4/mmm", "share_of_atoms": 0.194, "formation_energy_eV_per_atom": -0.189, "structure_is_from": "Alexandria"}, {"formula": "Cr", "share_of_atoms": 0.167}], "energy_above_that_mixture_meV_per_atom": 157}, "notes_on_the_results": {"notes": ["The formation energy is relative to antiferromagnetic bcc Cr, ferromagnetic bcc Fe and ferromagnetic fcc Co (lower in r²SCAN than its usual form)."]}, "run_times": {"relaxation_and_ground_state": ["The learned potential PET-OMat, first guess at the structure, which DFT may not use (12 atoms): 9 s on 4 vCPUs (AMD EPYC).", "r²SCAN single point, 54 runs (12 atoms): from 8 s (256 k-points, light settings) to 2.4 min (256 k-points, spin-polarised, light settings) on 4 vCPUs, summing to 39 min.", "r²SCAN single point, 13 runs (spin-polarised): from 15 s (24 atoms, 128 k-points, light settings) to 49 s (24 atoms, 320 k-points) on 16 vCPUs (AMD EPYC), summing to 5.1 min.", "r²SCAN relaxation (12 atoms, 288 k-points, spin-polarised, 8 steps): 3.9 min on 16 vCPUs (AMD EPYC).", "r²SCAN single point (12 atoms, 256 k-points, spin-polarised, light settings): 55 s on 4 vCPUs (AMD EPYC).", "r²SCAN single point, 4 runs (12 atoms, 256 k-points, spin-polarised, light settings): 66 s to 2.5 min each on 16 vCPUs (AMD EPYC), summing to 7.6 min.", "r²SCAN single point, with its SCF unconverged, 4 runs (12 atoms, 256 k-points, spin-polarised, light settings): 5.4 to 13 min each on 4 vCPUs, summing to 35 min.", "r²SCAN relaxation (24 atoms, 144 k-points, spin-polarised, 10 steps): 72 s on 16 vCPUs (AMD EPYC).", "r²SCAN single point with band energies (12 atoms, 726 k-points, bands at 164 k-points, spin-polarised): 27 s on 16 vCPUs (AMD EPYC).", "Together these used 9.9 vCPU-hours."]}}